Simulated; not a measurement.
{"formula": "YIr2Ga2", "space_group": "I4/mmm", "property": "optical response and colour of a metal", "method": {"name": "r²SCAN", "program": "dft", "known_error": "In our tests on 21 metals, its reflectance near 633 nm missed the measured one by 4 percentage points in the median, but by 19 to 28 in copper, TiN and AuAl₂, and in an earlier test by 38 in VN."}, "notes": ["The spectrum is that of independent particles, without local fields or spin–orbit coupling. The free electrons' damping isn't calculated, but taken as 0.1 eV. The transitions between bands are smeared by 0.1 eV, and their lifetimes, which would smooth peaks and dips, are left out.", "A reflectance is a flat surface's at normal incidence, and the colour is that of its mirror reflection in daylight. They and ε are means over polarisations. The film is free-standing and has that mean ε, and the sunlight is AM1.5G. The sphere is far smaller than the wavelength, and a value for a range is a mean over photon energy. The dip is the lowest clear local minimum from 390 to 750 nm, and its place is only rough.", "The lowest plasmon is taken as the first energy at which ε₁ rises through zero with an ε₂ under 2, or under 5 if that zero is sharp. The strongest peak of energy loss can lie far higher. Over 8 eV ε₁ often grazes zero, so the plasmon can be many eV wide, and another zero could have counted. Its energy hasn't been tested against measurement."], "caution": "The crystal's structure or ground state is in some doubt; see the notes after the results.", "structure": {"cell": {"a": 4.027, "c": 11.161}, "sites": [["Y", "2a", 0, 0, 0], ["Ir", "4e", 0, 0, 0.3868], ["Ga", "4d", 0, 0.5, 0.25]], "relaxed_in": "r²SCAN", "starting_structure": "a calculated one from the Alexandria database"}, "values": {"unscreened_plasma_energy_of_free_electrons_eV": 5.56, "least_unscreened_plasma_energy_over_polarisations_eV": 5.31, "polarisation_of_plasmon_and_onset": "none, as they are those of the mean ε", "lowest_plasmon_eV": 14.83, "interband_onset_eV": null, "reflectance_percent": {"450 nm": 51, "550 nm": 57, "633 nm": 56, "650 nm": 56}, "permittivity_at_633_nm": {"ε1": -1.9, "ε2": 21}, "dip_in_reflectance": {"wavelength_nm": 440, "reflectance_percent": 51}, "interband_ε2": {"0.5 eV": 65, "0.75 eV": 38, "1 eV": 20, "1.25 eV": 15, "1.5 eV": 20, "2 eV": 20, "3 eV": 15, "5 eV": 7.1}, "plasmonic_quality_−ε1/ε2_at_633_nm": 0.09, "colour_CIELAB": {"L*": 80, "a*": -2, "b*": 4, "C*": 4}, "sunlight_absorbed_by_an_opaque_piece_percent": 38, "daylight_through_a_10_nm_film_percent": 23, "width_of_hyperbolic_range_eV": 0.0, "absorption_of_a_small_sphere_in_water_um2_per_um3": {"400 to 700 nm": 16, "700 to 1350 nm": 6.3}, "mean_interband_ε2_from_800_to_2500_nm": 28}, "ground_state": {"method": "r²SCAN", "program": "dft", "energy_above_hull_meV_per_atom": 90, "magnetic_order": "none"}, "notes_on_the_results": {"notes": ["The free electrons' plasma energy is 5.56 eV (5.7 across c and 5.3 along c). The mean ε₁ first rises through zero at 1.44 eV, but with an ε₂ of 18 that is too damped to count as a plasmon. The lowest zero that is sharp, or has little loss, is the plasmon at 14.83 eV.", "Up to 8 eV, the mean ε₂ of the transitions between bands has local peaks of 22 at 1.7 eV and 8.5 at 5.4 eV. It is already over 1 at 0.3 eV, the lowest energy that is looked at, so no onset is given. A clear window, in which it stays under 1 just above the plasmon, is looked for only where the plasmon lies under 5 eV.", "At 633 nm, by axis, ε is 1.2 + 20i across c and −8.0 + 21i along c. Depending on the polarisation, it reflects 53% across c and 63% along c, a contrast of 10 points.", "Between 0.5 and 5 eV, a small sphere of it in water absorbs with its most prominent peak at 1.36 eV, where its cross-section for each volume is 10 μm² per μm³ and ε is −4.0 + 11i for the polarisation that absorbs most. By 5 eV that cross-section has risen further, to 54. The sphere's plasmon needs ε₁ near −3.5 and a small ε₂.", "From 1.42 eV to 2.09 eV, ε₁ is negative for one polarisation and positive for another, and that is the widest of several such stretches. But to count as hyperbolic it has to be larger in size than ε₂ in both, and no such range is 0.05 eV wide. Within that stretch it comes nearest at 1.55 eV, where ε is 2.5 + 19i across c and −3.9 + 31i along c.", "The remaining notes are on the crystal's structure and ground state.", "Another structure of this formula, one from OQMD in space group P4/nmm, lies 85 meV per atom below the crystal."]}, "run_times": {"this_property": ["r²SCAN single point with independent-particle optics (5 atoms, 800 k-points, 400-point k-mesh for the optics, 82 bands, k·p interpolation between the k-points): 59 s on 4 vCPUs (Intel Xeon)."]}}